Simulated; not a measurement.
{"subject": "A step of wet etching: the Ge–Ge bond of GeH(GeH₃)F–GeH₃, attacked in water by water, with 3 further water molecules", "context": "The cluster is a free molecule that stands for one site of germanium, with no lattice to hold it. The etchant is met in rinses and every aqueous bath. Clusters and etchants are crossed systematically, so this needn't be a workable etch, and one step's rate isn't a film's etch rate.", "cluster_smiles": "[F][GeH:1]([GeH3])[GeH3:2]", "etchant_smiles": "[OH2:3]", "numbered_atoms": "1 is the centre, 2 leaves it, and 3 or an atom like it attacks. Protons on N, O, S and halogens are free to move, so the names are of the starting forms.", "total_charge": 0, "method": {"search": "A learned potential (OrbMol-v2), with a correction for the solvent that we fitted to DFT, searched at random for the complexes, intermediates and saddles, with protons passing directly or by way of the other molecules. It kept only paths on which the named etchant breaks the named bond, though a water may bind the centre too, and which leave the cluster's other bonds whole. So an attack by another of the molecules, on another bond or on a capping group may be faster. Most of that search ran on a quicker network that we taught to copy the potential, which then refined the lowest. All structures are closed shells, so no path by way of radicals, or of the solid's own electrons and holes, was searched.", "structures_and_vibrations": "B3LYP-D4 in PySCF, in a C-PCM continuum of water with SMD's radii (but at least 2 Å for metals), then converged the lowest candidates, followed each saddle downhill to both its ends by relaxations in short steps, and gave the vibrations, by differences of its forces. Its basis is def2-SVP on H to F, and def2-TZVP on heavier atoms without the main groups' f functions, with diffuse functions on N, chalcogens and halogens. Every structure, vibration and energy here is from DFT or beyond. ", "energies": "Final energies are single points by PySCF, in the def2-TZVPD basis with density fitting, in SMD's continuum of water at 25 °C, with SMD18's radii for Br and I and at least 2 Å for each metal. Elements past Kr have def2's scalar-relativistic core potentials, and there is no other relativity, no spin–orbit coupling and no counterpoise correction. The second continuum is C-PCM, with 1.2 times the van der Waals radii (1.32 Å for H, and at least 2.4 Å for metals) and no surface tensions. The values in a vacuum are on the same structures. There most ions with two or more negative charges don't bind their last electrons, which only the basis holds in. CCSD(T) is a composite estimate of its basis limit in a vacuum, with ωB97M-V's solvation energy added: Hartree–Fock in quadruple zeta, MP2's correlation extrapolated from triple and quadruple zeta (both by PySCF), and Psi4's DLPNO-CCSD(T) less its local MP2 in triple zeta, with its normal cut-offs, but for a tight one on pairs and looser ones on triples. The bases are jun-cc-pV(n+d)Z for H, B to F and Al to Cl, cc-pwCVnZ for the d block, and aug-cc-pwCVnZ less its highest diffuse shell for the heavier p block, with core potentials from Cu on. The d block's outer cores and the heavier p block's d shells are correlated, and other cores are frozen. On 14 small reactions of ours, the local approximation was 0.014 eV (0.6% of their mean size) from canonical CCSD(T) on average, and at most 0.04 eV (3%), and bound every complex a little too weakly.", "charges_and_bond_orders": "Charges, Wiberg's bond orders (both in intrinsic atomic orbitals) and frontier levels are ωB97M-V's in SMD. Atoms are numbered by their lines in that point's own structure, and angles are in degrees.", "free_energies": "A free energy adds to each method's energy the zero-point and thermal terms of a rigid rotor and harmonic oscillator, with Grimme's free-rotor entropy for soft modes, at 1 mol/L. Each state is the lowest arrangement that was found for it, with no symmetry number or entropy of conformers, so values are for one bond. Changes of conformer and of hydrogen bonds, the moves of protons away from an intermediate's centre or within the reactants' and products' complexes, and a metal's uptake of water are all taken to be fast.", "barriers_and_rates": "The barrier is the largest rise in free energy along the path, from the separate reactants, their complex, or any intermediate that is reached before that rise's top. B3LYP-D4, with estimated thermal terms, judges which minima off the path are so reached. But where such a minimum seemed deep enough to raise the barrier, and its way in lay within about 30 kJ/mol of that top, ωB97M-V at 25 °C settles it for all methods. Every method's barrier is along the path that is lowest by ωB97M-V, which needn't be its own lowest. Rates are Eyring's, with no tunnelling or recrossing. The continuum is that of pure water at 25 °C at every temperature, which is a rough stand-in for a hot or concentrated bath, and its own entropy is counted in the energy. Bringing molecules together costs a gas's entropy here, so a barrier from the separate reactants probably grows too fast with temperature, by roughly 15 kJ/mol in 100 K, and these rates give no reliable activation energy."}, "known_errors": "These calculations missed their check against measurements, in every method. On 31 measured rates of molecules in water, ωB97M-V's barriers are 13 kJ/mol (17%) off on average, which is over a hundredfold in rate. It orders 49 of 53 clearly different pairs of molecules' rates rightly, but its differences are about as far off as the measured ones are large. Against 19 etch rates of Si, Ge and their compounds, each taken as one site's barrier, it's 27 kJ/mol (30%) off, and orders only 16 of 21 clear pairs rightly, so it doesn't predict selectivities. Its 22 activation energies are 30 kJ/mol (51%) too low on average. No molecule tested an oxidation, fluoride's attack on Si, or any bond of Si or Ge but Si–O, and nothing tested HfO₂, ZrO₂, a low-k film or any III–V compound but AlN. For bonds of Ge, ωB97M-V rightly makes SiGe slower than Si in TMAH, but with a barrier 40 kJ/mol (46%) too high. That of Ge in H₂O₂ is 57 (83%) too high, which wrongly makes it slower than Si there, though it really etches far faster. In our own tests, three new searches in place of the one, with an earlier and less thorough way of following them up, moved 102 barriers by 4 kJ/mol (6%) on average, 13 of them by over 10, and by at most 26. Converging and vibrating the structures again in a triple-zeta basis on every atom moved 21 smaller cases' barriers by 1.2 kJ/mol (1.4%) on average, and by at most 4. The forces leave out the grid's response. Adding it, on a finer grid, moved 34 structures' free energies by 0.3 kJ/mol on average (0.4% of a typical barrier), and by at most 3.", "separate_reactants": {"about": "The zero of every level is the cluster alone at 1 mol/L, and the etchant together with its waters at 13.8 mol/L, which is pure water's 55.3 shared among such clusters, each in the continuum.", "cluster": {"centre": "Ge2", "centre's_charge": 0.63, "centre's_neighbours": [{"atoms": "Ge2–Ge4", "group": "GeH₃, which leaves", "length_ang": 2.442, "bond_order": 0.97, "charge": 0.28}, {"atoms": "Ge2–F1", "group": "F", "length_ang": 1.829, "bond_order": 0.57, "charge": -0.62, "hydrogen_bonds_accepted": 0, "angle_from_the_leaving_atom": 104}, {"atoms": "Ge2–Ge3", "group": "GeH₃", "length_ang": 2.442, "bond_order": 0.97, "charge": 0.28, "angle_from_the_leaving_atom": 117}, {"atoms": "Ge2–H5", "group": "H", "length_ang": 1.546, "bond_order": 0.94, "charge": -0.09, "angle_from_the_leaving_atom": 113}], "highest_filled_eV": -9.342, "lowest_empty_eV": 1.012}, "etchant_with_its_waters": {"molecules": "4 H₂O", "highest_filled_eV": -11.552}}, "mechanism": "associative: the centre takes a new group, and the bond breaks afterwards", "lowest_path_found": [{"point": "the reactants' complex", "molecules": "Ge₃H₇F + 4 H₂O", "free_energy_at_25_C_kJ_per_mol": {"ωB97M-V": 21.4, "PBE0-D3(BJ)": 19.0, "r²SCAN-D4": 20.2, "LC-ωPBE-D3(BJ)": 21.8}, "energy_without_thermal_terms_by_ωB97M-V_kJ_per_mol": -27.7, "centre": "Ge2", "centre's_charge": 0.62, "centre's_neighbours": [{"atoms": "Ge2–Ge4", "group": "GeH₃, which leaves", "length_ang": 2.443, "bond_order": 0.97, "charge": 0.28}, {"atoms": "Ge2–F1", "group": "F", "length_ang": 1.843, "bond_order": 0.55, "charge": -0.59, "hydrogen_bonds_accepted": 1, "angle_from_the_leaving_atom": 104}, {"atoms": "Ge2–Ge3", "group": "GeH₃", "length_ang": 2.443, "bond_order": 0.97, "charge": 0.29, "angle_from_the_leaving_atom": 118}, {"atoms": "Ge2–H9", "group": "H", "length_ang": 1.544, "bond_order": 0.94, "charge": -0.08, "angle_from_the_leaving_atom": 114}]}, {"point": "held point 1", "what": "No lower saddle was found for this part, in which Ge2–O5 forms. In its place this is the structure relaxed with Ge2–O5 held apart, from which DFT falls to the bonded side when it's let go.", "force_left_on_that_bond_eV_per_ang": 0.06, "free_energy_at_25_C_kJ_per_mol": {"ωB97M-V": 19.2, "PBE0-D3(BJ)": 21.3, "r²SCAN-D4": 20.7, "LC-ωPBE-D3(BJ)": 18.2}, "energy_without_thermal_terms_by_ωB97M-V_kJ_per_mol": -20.8, "note": "By ωB97M-V, with the thermal terms, it lies under a neighbouring minimum, and so is no barrier from that side.", "centre": "Ge2", "centre's_charge": 0.6, "centre's_neighbours": [{"atoms": "Ge2–Ge4", "group": "GeH₃, which leaves", "length_ang": 2.443, "bond_order": 0.97, "charge": 0.27}, {"atoms": "Ge2–F1", "group": "F", "length_ang": 1.851, "bond_order": 0.55, "charge": -0.59, "hydrogen_bonds_accepted": 1, "angle_from_the_leaving_atom": 102}, {"atoms": "Ge2–Ge3", "group": "GeH₃", "length_ang": 2.442, "bond_order": 0.97, "charge": 0.29, "angle_from_the_leaving_atom": 117}, {"atoms": "Ge2–O5", "group": "OH₂", "length_ang": 3.458, "bond_order": 0, "charge": -0.84, "hydrogen_bonds_accepted": 0, "angle_from_the_leaving_atom": 79}, {"atoms": "Ge2–H9", "group": "H", "length_ang": 1.54, "bond_order": 0.94, "charge": -0.08, "angle_from_the_leaving_atom": 116}]}, {"point": "intermediate 1", "what": "an adduct", "molecules": "Ge₃H₉OF + 3 H₂O", "free_energy_at_25_C_kJ_per_mol": {"ωB97M-V": 15.9, "PBE0-D3(BJ)": 20.5, "r²SCAN-D4": 16.7, "LC-ωPBE-D3(BJ)": 17.1}, "energy_without_thermal_terms_by_ωB97M-V_kJ_per_mol": -29.6, "centre": "Ge2", "centre's_charge": 0.58, "centre's_neighbours": [{"atoms": "Ge2–Ge4", "group": "GeH₃, which leaves", "length_ang": 2.439, "bond_order": 0.97, "charge": 0.27}, {"atoms": "Ge2–F1", "group": "F", "length_ang": 1.903, "bond_order": 0.47, "charge": -0.62, "hydrogen_bonds_accepted": 1, "angle_from_the_leaving_atom": 98}, {"atoms": "Ge2–Ge3", "group": "GeH₃", "length_ang": 2.436, "bond_order": 0.97, "charge": 0.29, "angle_from_the_leaving_atom": 118}, {"atoms": "Ge2–O5", "group": "OH₂", "length_ang": 2.518, "bond_order": 0.17, "charge": -0.76, "hydrogen_bonds_accepted": 0, "angle_from_the_leaving_atom": 85}, {"atoms": "Ge2–H9", "group": "H", "length_ang": 1.536, "bond_order": 0.94, "charge": -0.08, "angle_from_the_leaving_atom": 119}]}, {"point": "saddle 1", "what": "Between the two ends of its descents, Ge2–Ge4 breaks and H19 moves from O6 to O8.", "unstable_mode_per_cm": "323i", "that_mode_mostly_changes": ["O6–H19", "O8–H19"], "free_energy_at_25_C_kJ_per_mol": {"ωB97M-V": 142.4, "PBE0-D3(BJ)": 136.0, "r²SCAN-D4": 130.2, "LC-ωPBE-D3(BJ)": 152.0}, "energy_without_thermal_terms_by_ωB97M-V_kJ_per_mol": 106.6, "centre": "Ge2", "centre's_charge": 1.03, "centre's_neighbours": [{"atoms": "Ge2–Ge4", "group": "GeH₃, which leaves", "length_ang": 3.365, "bond_order": 0.14, "charge": -0.35}, {"atoms": "Ge2–F1", "group": "F", "length_ang": 1.826, "bond_order": 0.56, "charge": -0.62, "hydrogen_bonds_accepted": 0, "angle_from_the_leaving_atom": 165}, {"atoms": "Ge2–Ge3", "group": "GeH₃", "length_ang": 2.436, "bond_order": 0.95, "charge": 0.3, "angle_from_the_leaving_atom": 86}, {"atoms": "Ge2–O6", "group": "OH", "length_ang": 1.842, "bond_order": 0.69, "charge": -0.77, "hydrogen_bonds_accepted": 1, "angle_from_the_leaving_atom": 90}, {"atoms": "Ge2–H9", "group": "H", "length_ang": 1.532, "bond_order": 0.91, "charge": -0.07, "angle_from_the_leaving_atom": 65}], "other_changing_bonds": [{"atoms": "O6–H19", "length_ang": 1.268, "bond_order": 0.36}, {"atoms": "O8–H19", "length_ang": 1.151, "bond_order": 0.47}]}, {"point": "intermediate 2", "what": "an intermediate with the bond broken and a new group on the centre", "molecules": "Ge₂H₅OF + GeH₃⁻ + H₃O⁺ + 2 H₂O", "free_energy_at_25_C_kJ_per_mol": {"ωB97M-V": 137.7, "PBE0-D3(BJ)": 133.1, "r²SCAN-D4": 125.3, "LC-ωPBE-D3(BJ)": 149.8}, "energy_without_thermal_terms_by_ωB97M-V_kJ_per_mol": 93.6, "centre": "Ge2", "centre's_charge": 1.09, "centre's_neighbours": [{"atoms": "Ge2–Ge4", "group": "GeH₃, which leaves", "length_ang": 4.596, "bond_order": 0, "charge": -0.32}, {"atoms": "Ge2–F1", "group": "F", "length_ang": 1.827, "bond_order": 0.56, "charge": -0.58, "hydrogen_bonds_accepted": 1, "angle_from_the_leaving_atom": 97}, {"atoms": "Ge2–Ge3", "group": "GeH₃", "length_ang": 2.439, "bond_order": 0.94, "charge": 0.29, "angle_from_the_leaving_atom": 68}, {"atoms": "Ge2–O8", "group": "OH", "length_ang": 1.809, "bond_order": 0.77, "charge": -0.82, "hydrogen_bonds_accepted": 1, "angle_from_the_leaving_atom": 49}, {"atoms": "Ge2–H9", "group": "H", "length_ang": 1.534, "bond_order": 0.92, "charge": -0.08, "angle_from_the_leaving_atom": 152}]}, {"point": "saddle 2", "what": "Between the two ends of its descents, H19 moves from O6 to Ge4.", "unstable_mode_per_cm": "724i", "that_mode_mostly_changes": ["O6–H19", "Ge4–H19"], "free_energy_at_25_C_kJ_per_mol": {"ωB97M-V": 133.4, "PBE0-D3(BJ)": 127.5, "r²SCAN-D4": 117.8, "LC-ωPBE-D3(BJ)": 141.8}, "energy_without_thermal_terms_by_ωB97M-V_kJ_per_mol": 94.9, "note": "By ωB97M-V, with the thermal terms, it lies under a neighbouring minimum, and so is no barrier from that side.", "centre": "Ge2", "centre's_charge": 1.09, "centre's_neighbours": [{"atoms": "Ge2–Ge4", "group": "GeH₃, which leaves", "length_ang": 4.602, "bond_order": 0, "charge": -0.19}, {"atoms": "Ge2–F1", "group": "F", "length_ang": 1.826, "bond_order": 0.56, "charge": -0.58, "hydrogen_bonds_accepted": 1, "angle_from_the_leaving_atom": 98}, {"atoms": "Ge2–Ge3", "group": "GeH₃", "length_ang": 2.44, "bond_order": 0.94, "charge": 0.29, "angle_from_the_leaving_atom": 67}, {"atoms": "Ge2–O8", "group": "OH", "length_ang": 1.809, "bond_order": 0.77, "charge": -0.83, "hydrogen_bonds_accepted": 1, "angle_from_the_leaving_atom": 50}, {"atoms": "Ge2–H9", "group": "H", "length_ang": 1.534, "bond_order": 0.92, "charge": -0.08, "angle_from_the_leaving_atom": 152}], "other_changing_bonds": [{"atoms": "Ge4–H19", "length_ang": 1.941, "bond_order": 0.45}, {"atoms": "O6–H19", "length_ang": 1.166, "bond_order": 0.47}]}, {"point": "the products' complex", "molecules": "Ge₂H₅OF + GeH₄ + 3 H₂O", "free_energy_at_25_C_kJ_per_mol": {"ωB97M-V": 12.7, "PBE0-D3(BJ)": 24.1, "r²SCAN-D4": 14.9, "LC-ωPBE-D3(BJ)": 13.5}, "energy_without_thermal_terms_by_ωB97M-V_kJ_per_mol": -24.6, "centre": "Ge2", "centre's_charge": 1.08, "centre's_neighbours": [{"atoms": "Ge2–Ge4", "group": "GeH₄, which leaves", "length_ang": 4.108, "bond_order": 0, "charge": 0.39}, {"atoms": "Ge2–F1", "group": "F", "length_ang": 1.836, "bond_order": 0.54, "charge": -0.59, "hydrogen_bonds_accepted": 1}, {"atoms": "Ge2–Ge3", "group": "GeH₃", "length_ang": 2.444, "bond_order": 0.94, "charge": 0.27}, {"atoms": "Ge2–O5", "group": "OH", "length_ang": 1.786, "bond_order": 0.83, "charge": -0.89, "hydrogen_bonds_accepted": 0}, {"atoms": "Ge2–H9", "group": "H", "length_ang": 1.535, "bond_order": 0.92, "charge": -0.09}]}], "barrier": {"at_25_C_kJ_per_mol": {"ωB97M-V": 142.4, "PBE0-D3(BJ)": 136.0, "r²SCAN-D4": 130.2, "LC-ωPBE-D3(BJ)": 152.0, "ωB97M-V in C-PCM": 152.8}, "range_over_the_methods_kJ_per_mol": 22.6, "that_range_as_percent_of_ωB97M-V's_barrier": 16, "by_ωB97M-V_it_runs": "from the separate reactants to saddle 1", "its_parts_by_ωB97M-V_kJ_per_mol": {"energy_in_a_vacuum": 154.0, "the_continuum": -47.3, "zero_point_energy": -8.7, "thermal_enthalpy": -0.3, "minus_T_times_entropy": 44.8}, "the_same_rise_by_the_structures'_B3LYP-D4_kJ_per_mol": 151.5}, "rates": [{"celsius": 25, "barrier_by_ωB97M-V_kJ_per_mol": 142.4, "log10_of_the_rate_per_second_in_pure_water": {"ωB97M-V": -12.2, "PBE0-D3(BJ)": -11.0, "r²SCAN-D4": -10.0, "LC-ωPBE-D3(BJ)": -13.8, "ωB97M-V in C-PCM": -14.0}}, {"celsius": 80, "barrier_by_ωB97M-V_kJ_per_mol": 151.4, "log10_of_the_rate_per_second_in_pure_water": {"ωB97M-V": -9.5, "PBE0-D3(BJ)": -8.6, "r²SCAN-D4": -7.7, "LC-ωPBE-D3(BJ)": -10.9, "ωB97M-V in C-PCM": -11.1}}, {"celsius": 160, "barrier_by_ωB97M-V_kJ_per_mol": 164.5, "log10_of_the_rate_per_second_in_pure_water": {"ωB97M-V": -6.9, "PBE0-D3(BJ)": -6.1, "r²SCAN-D4": -5.4, "LC-ωPBE-D3(BJ)": -8.0, "ωB97M-V in C-PCM": -8.1}}], "net_reaction": {"about": "That bond's reaction with the neutral reagent, between separate molecules in the continuum with no explicit water, each at 1 mol/L but for water, which is pure. Against eight measured equilibria, ωB97M-V's net reactions are 28 kJ/mol (109%) too favourable for the four in which HF replaces a borate's OH, and 6 (47%) off on average for the rest.", "smiles": "O + [F][GeH]([GeH3])[GeH3] >> [GeH4] + [OH][GeH]([F])[GeH3]", "free_energy_at_25_C_kJ_per_mol": {"ωB97M-V": -17.0, "PBE0-D3(BJ)": -5.2, "r²SCAN-D4": -16.4, "LC-ωPBE-D3(BJ)": -13.1, "CCSD(T)": -11.3}, "energy_without_thermal_terms_by_ωB97M-V_kJ_per_mol": -0.2}, "other_saddles_or_held_points": {"about": "These are the structures' own B3LYP-D4 energies, with no thermal terms, above the reactants' complex. None is on the paths above.", "list": [{"between": ["the reactants' complex", "an adduct"], "is_a_saddle": true, "energy_kJ_per_mol": 104.8, "changing_bonds_ang": ["Ge–O 1.94", "O–H 1.24", "O–H 1.18"]}, {"between": ["intermediate 2", "an adduct"], "is_a_saddle": true, "energy_kJ_per_mol": 138.2, "changing_bonds_ang": ["Ge–Ge 3.91"]}, {"between": ["intermediate 2", "an intermediate with the bond broken and a new group on the centre"], "is_a_saddle": true, "energy_kJ_per_mol": 141.7, "changing_bonds_ang": ["O–H 1.26", "O–H 1.16"]}, {"between": ["the products' complex", "a side reaction's product"], "is_a_saddle": true, "energy_kJ_per_mol": 142.4, "changing_bonds_ang": ["F–Ge 1.86", "Ge–Ge 3.15", "Ge–H 2.47", "O–H 1.51", "O–H 1.03"]}, {"between": ["the products' complex", "an intermediate with the bond broken and a new group on the centre"], "is_a_saddle": true, "energy_kJ_per_mol": 144.8, "changing_bonds_ang": ["O–H 1.26", "O–H 1.17"]}, {"between": ["the products' complex", "intermediate 1"], "is_a_saddle": true, "energy_kJ_per_mol": 145.3, "changing_bonds_ang": ["Ge–Ge 3.65", "Ge–H 2.34", "O–H 1.21", "O–H 1.21"]}, {"between": ["the reactants' complex", "intermediate 2"], "is_a_saddle": false, "energy_kJ_per_mol": 147.5, "changing_bonds_ang": ["Ge–Ge 4.00"]}]}, "starts_in_the_search": 8803, "series": ["Ge(GeH₃)–GeH₃, with H or F on the centre, in which what changes is the number of F groups on the centre", "GeH(GeH₃)F–GeH₃ with each etchant"], "structures_ang": {"the separate cluster": ["F 1.054 2.004 -0.626", "Ge 0.324 0.703 0.434", "Ge -2.019 0.605 -0.248", "Ge 1.699 -1.270 0.008", "H 0.530 1.302 1.844", "H -2.104 0.180 -1.725", "H -2.745 -0.435 0.626", "H -2.685 1.982 -0.069", "H 3.180 -0.958 0.292", "H 1.537 -1.699 -1.462", "H 1.228 -2.412 0.928"], "the reactants' complex": ["F 0.957 2.446 -0.227", "Ge -0.076 1.915 -1.658", "Ge -2.369 2.320 -0.918", "Ge 0.615 -0.388 -2.085", "O 2.442 -1.673 1.090", "O -1.254 -0.700 1.822", "O 0.059 -3.050 1.278", "O 1.121 0.643 1.868", "H 0.406 2.914 -2.733", "H -3.279 2.405 -2.157", "H -2.844 1.164 -0.020", "H -2.433 3.642 -0.133", "H 0.287 -0.730 -3.551", "H 2.131 -0.523 -1.852", "H -0.144 -1.343 -1.152", "H 2.659 -1.610 0.147", "H 1.634 -2.242 1.126", "H -1.777 -0.364 1.078", "H -0.437 -0.136 1.835", "H 0.001 -3.610 2.067", "H -0.500 -2.257 1.482", "H 1.674 -0.113 1.558", "H 1.127 1.289 1.134"], "held point 1": ["F 0.733 2.216 1.003", "Ge -0.451 0.808 0.806", "Ge -2.407 1.518 2.082", "Ge -0.707 0.676 -1.620", "O -1.959 -2.285 0.456", "O 3.016 1.416 -0.328", "O 0.432 -2.666 -0.896", "O 2.759 -1.339 -0.263", "H 0.363 -0.325 1.458", "H -2.041 1.689 3.568", "H -2.913 2.858 1.519", "H -3.510 0.453 1.941", "H -1.072 2.083 -2.131", "H 0.596 0.212 -2.293", "H -1.848 -0.298 -1.963", "H -2.453 -1.636 -0.068", "H -1.099 -2.374 -0.018", "H 2.249 1.809 0.137", "H 2.943 1.739 -1.239", "H 1.233 -2.134 -0.665", "H 0.277 -2.482 -1.834", "H 3.036 -1.585 0.632", "H 2.821 -0.353 -0.285"], "intermediate 1": ["F 0.576 2.232 1.002", "Ge -0.506 0.684 0.778", "Ge -2.489 1.341 2.032", "Ge -0.620 0.695 -1.658", "O -1.672 -1.540 0.590", "O 2.776 1.525 -0.435", "O 0.486 -2.881 -0.363", "O 2.692 -1.244 -0.544", "H 0.476 -0.274 1.469", "H -2.568 0.570 3.365", "H -2.449 2.853 2.326", "H -3.745 1.023 1.198", "H -0.254 2.101 -2.176", "H 0.339 -0.334 -2.282", "H -2.060 0.361 -2.097", "H -2.377 -1.540 -0.076", "H -0.940 -2.086 0.201", "H 2.025 1.887 0.086", "H 2.652 1.884 -1.327", "H 1.247 -2.252 -0.434", "H 0.367 -3.229 -1.260", "H 3.363 -1.520 0.097", "H 2.681 -0.257 -0.491"], "saddle 1": ["F 2.335 -0.054 -2.597", "Ge 0.869 0.205 -1.539", "Ge -0.535 -1.728 -2.013", "Ge -1.828 1.450 0.042", "O 1.437 2.342 1.430", "O 1.763 0.099 0.068", "O -1.225 -1.334 1.892", "O 1.287 -1.739 1.567", "H 0.590 1.687 -1.808", "H -0.737 -2.520 -0.718", "H 0.192 -2.586 -3.066", "H -1.869 -1.209 -2.565", "H -3.201 1.727 0.807", "H -2.298 2.022 -1.367", "H -1.123 2.811 0.521", "H 1.996 3.073 1.123", "H 0.531 2.583 1.147", "H 1.700 0.953 0.596", "H 1.533 -0.883 0.838", "H -1.780 -2.056 1.556", "H -1.364 -0.590 1.246", "H 1.450 -2.586 1.116", "H 0.275 -1.669 1.722"], "intermediate 2": ["F -1.984 -0.741 1.233", "Ge -0.356 -1.345 1.800", "Ge 0.407 -2.924 0.105", "Ge 2.174 0.672 -1.464", "O -0.749 2.496 1.277", "O -0.727 2.001 -1.246", "O -2.338 -0.009 -1.376", "O 0.605 0.188 1.836", "H -0.657 -1.674 3.268", "H 0.269 -2.228 -1.254", "H -0.494 -4.165 0.191", "H 1.868 -3.278 0.411", "H 3.554 1.458 -1.571", "H 2.599 -0.562 -2.369", "H 2.527 -0.046 -0.074", "H -0.742 2.266 -0.252", "H -0.257 1.697 1.597", "H -1.390 1.225 -1.343", "H 0.230 1.589 -1.408", "H -3.262 0.239 -1.536", "H -2.311 -0.340 -0.452", "H -0.208 3.258 1.535", "H 1.243 0.221 1.092"], "saddle 2": ["F -2.317 -0.356 0.960", "Ge -0.945 -1.418 1.528", "Ge -0.334 -2.808 -0.381", "Ge 2.378 0.468 -1.036", "O -0.463 2.446 1.640", "O -0.131 2.294 -0.966", "O -2.052 0.599 -1.612", "O 0.306 -0.182 1.955", "H -1.495 -1.923 2.868", "H -0.136 -1.870 -1.578", "H -1.490 -3.789 -0.627", "H 0.961 -3.553 -0.032", "H 3.857 1.016 -0.926", "H 2.603 -0.622 -2.155", "H 2.425 -0.511 0.217", "H -0.261 2.427 0.029", "H -0.192 1.523 1.869", "H -0.877 1.678 -1.257", "H 0.834 1.643 -1.045", "H -2.242 0.219 -0.730", "H -1.641 -0.129 -2.107", "H 0.178 3.022 2.085", "H 1.035 -0.175 1.300"], "the products' complex": ["F -1.772 1.051 2.092", "Ge -1.480 1.161 0.282", "Ge -1.492 -1.158 -0.489", "Ge 0.395 1.212 -3.373", "O 0.083 2.023 0.218", "O 1.836 -1.529 2.029", "O 2.206 0.344 0.078", "O -0.574 -1.129 3.274", "H -2.544 2.186 -0.136", "H -2.414 -1.945 0.456", "H -0.064 -1.714 -0.442", "H -2.042 -1.186 -1.922", "H 1.349 2.361 -3.007", "H 0.374 1.029 -4.902", "H -1.024 1.542 -2.878", "H 0.877 -0.090 -2.711", "H 0.861 1.404 0.184", "H 0.962 -1.394 2.473", "H 1.788 -2.419 1.648", "H 2.084 -0.102 -0.774", "H 2.071 -0.363 0.760", "H -0.461 -0.952 4.221", "H -1.019 -0.332 2.918"]}, "run_times": ["search by a learned potential (OrbMol-v2) plus a model of solvation, 3 runs (11 to 23 atoms): 69 to 1,062 s each on 16 vCPUs (AMD EPYC).", "convergence of saddles, with the descents to their ends, by B3LYP-D4 in C-PCM water, in PySCF, 10 runs (23 atoms): 434 to 1,335 s each on 8 vCPUs (AMD EPYC, Intel Xeon).", "relaxation of the lowest candidates by B3LYP-D4 in C-PCM water, in PySCF, 5 runs (23 atoms): 41 to 596 s each on 8 vCPUs (AMD EPYC).", "vibrations by B3LYP-D4 in C-PCM water, in PySCF, 7 runs (23 atoms): 581 to 926 s each on 16 vCPUs (AMD EPYC, Intel Xeon).", "def2-TZVPD single points in PySCF, in four functionals in SMD water, and in ωB97M-V also in C-PCM and a vacuum, 15 runs (3 to 23 atoms): 18 to 891 s each on 4 vCPUs (AMD EPYC, Intel Xeon).", "relaxation of the lowest candidates by B3LYP-D4 in C-PCM water, in PySCF, 5 runs (3 to 12 atoms): 17 to 133 s each on 4 vCPUs (AMD EPYC).", "vibrations by B3LYP-D4 in C-PCM water, in PySCF, 5 runs (3 to 12 atoms): 7 to 311 s each on 4 vCPUs (AMD EPYC, Intel Xeon).", "search by a learned potential (OrbMol-v2) plus a model of solvation, 3 runs (3 to 9 atoms): 10 to 45 s each on 4 vCPUs (AMD EPYC)."]}